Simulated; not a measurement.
{"formula": "MgHfPt2Sb2", "space_group": "I-42d", "property": "electronic permittivity and Born charges", "method": {"name": "HSE06 perturbation theory, with the ions held, on the structure from r²SCAN", "program": "dft", "known_error": "In our tests of HSE06 on 19 crystals without moments, the electronic permittivity was typically 2% from the measured one, and at worst 35% too low."}, "notes": ["HSE06, or a U, can also open a gap in a crystal that is really a metal, and an insulator's response then doesn't apply to it.", "The structure's stability wasn't tested in HSE06.", "The remaining notes are on the crystal's structure and ground state.", "The ground state's two gaps alone don't show whether spin–orbit coupling has inverted the bands."], "caution": "Some of these results are doubtful; see the notes after them.", "values": {"electronic_permittivity": null, "refractive_index": null, "principal_refractive_indices": null, "birefringence": null, "reflectance_below_the_gap": null, "electronic_polarisability_Å3_per_formula_unit": null, "electronic_permittivity_tensor": null, "born_charges_e": null}, "structure": {"cell": {"a": 6.331, "c": 12.707}, "sites": [["Mg", "4a", 0, 0, 0], ["Hf", "4b", 0, 0, 0.5], ["Pt", "8d", 0.2638, 0.25, 0.125], ["Sb", "8c", 0, 0, 0.2447]], "relaxed_in": "r²SCAN", "starting_structure": "a calculated one from the Open Quantum Materials Database"}, "ground_state": {"method": "r²SCAN", "program": "dft", "energy_above_hull_meV_per_atom": 0, "magnetic_order": "none"}, "notes_on_the_results": {"notes": ["The numbers that follow are only as calculated, and are too unsure to count as results. The response to a field didn't converge with the k-points of our usual mesh, and no finer one was run. In HSE06 the least direct gap is under our limit of 0.3 eV, below which the response to a field may not be converged.", "Electronic permittivity ε∞, with the ions held: 15.22 in the plane of a and b and 16.72 along c, with a mean of 15.72. Well below the gap and above the vibrations, the mean gives a refractive index of 3.965, and the birefringence is 0.188, with the higher index for a field along c.", "Born charges in e, as means over directions: Mg +2.31, Hf +1.81 (principal values +1.47, +1.97 and +1.97), Pt −2.67 (principal values −3.26, −2.93 and −1.81), Sb +0.61 (principal values +0.47, +0.50 and +0.85).", "The crystal has no gap in r²SCAN, and a separate run found one of 0.17 eV in HSE06. Band gap in HSE06, with spin–orbit coupling: 0.07 eV, against 0.17 eV without it.", "Where the gap without exact exchange is narrow or closed, as it is here, HSE06's electronic permittivity can be far off.", "The remaining notes are on the crystal's structure and ground state.", "The ground state's bands, in r²SCAN, touch or overlap only slightly, and that functional can close a real gap."]}, "run_times": {"this_property": ["HSE06 single point (12 atoms, 32 k-points): 42 s on 16 vCPUs (Intel Xeon).", "HSE06 DFPT permittivity and Born charges with their ground state (12 atoms, 32 k-points): 18 min on 32 vCPUs (Intel Xeon).", "Together these used 9.9 vCPU-hours."]}}